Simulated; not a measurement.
{"formula": "ZnSiN2", "space_group": "Pna2_1", "property": "point defect", "of": {"defect": "Zn on Si's site"}, "method": {"name": "HSE06 supercell at one k-point, with the atoms relaxed from where r²SCAN left them after a search in PBEsol, and corrected for its size, with r²SCAN's changes of energy in a larger supercell of 160 atoms", "program": "VASP 6.6.1, with our DFT code for the band gap and the permittivities, and pydefect 0.10.1 for the correction", "known_error": "This sort of defect wasn't checked systematically, but donors' levels deeper than 0.1 eV were 0.3 eV from measured ones on average, and anion vacancies' 0.5 eV; those tests had no larger supercell and no relaxation in the hybrid."}, "notes": ["Charges from +4 to −2 were calculated, in a supercell of 64 atoms whose images lie 9.6 Å apart. There, at one mean-value k-point, away from Γ, VASP relaxed 54 defect structures with PBEsol, and then, with r²SCAN, the best at each charge that the defect held. A relaxation stops, often at its first step in the second functional, once it is predicted to gain under 4 meV more in the first or 8 meV in the second, and that gain is counted. One that runs out of steps may have up to 50 meV left. The size correction (after Kumagai and Oba) uses a static permittivity of 9.0 to 9.8 by axis.", "Each charge's spin was chosen at a k-point that splits degenerate levels, and in PBEsol unless another came close there, so a higher one may be the true one. This Zn has no valence electron left to give once the defect's charge is −2, so at +2 the further holes are on the host's atoms. Only the nearest neighbours are listed, so longer bonds may be left out.", "The remaining notes are on the crystal's structure and ground state.", "The gap in r²SCAN is typically 20 to 30% too narrow, by our tests."], "caution": "Some of these results are doubtful; see the notes after them.", "values": {"host_band_gap_eV": 4.83, "stable_charges": [3, 2, 1, 0, -1, -2], "transition_levels": [{"charges": "+3/+2", "above_valence_band_eV": 0.02, "below_conduction_band_eV": 4.81}, {"charges": "+2/+1", "above_valence_band_eV": 0.37, "below_conduction_band_eV": 4.46}, {"charges": "+1/0", "above_valence_band_eV": 0.76, "below_conduction_band_eV": 4.07}, {"charges": "0/-1", "above_valence_band_eV": 0.97, "below_conduction_band_eV": 3.86}, {"charges": "-1/-2", "above_valence_band_eV": 1.69, "below_conduction_band_eV": 3.14}], "capture_of_a_carrier": {"charge_before": -1, "captures": "electron", "zero_phonon_line_eV": 3.14, "relaxation_energy_eV": 0.56, "mean_phonon_energy_meV": 75, "huang_rhys_factor": 7.5, "classical_barrier_to_nonradiative_capture_eV": 2.96, "emission_peak_if_radiative_eV": 2.58, "emission_width_at_300_K_eV": 0.51}}, "structure": {"cell": {"a": 5.235, "b": 6.254, "c": 5.022}, "sites": [["Zn", "4a", 0.0836, 0.1245, 0], ["Si", "4a", 0.0727, 0.6251, 0.001], ["N", "4a", 0.0555, 0.5988, 0.3469], ["N", "4a", 0.1077, 0.1519, 0.4055]], "relaxed_in": "r²SCAN", "starting_structure": "a calculated one from the Materials Project"}, "ground_state": {"method": "r²SCAN", "program": "our DFT code", "energy_above_hull_meV_per_atom": 0, "magnetic_order": "none"}, "notes_on_the_results": {"notes": ["VASP then relaxed the perfect cell and eight of the defect's structures in HSE06, on the same lattice. The perfect cell's atoms moved by up to 0.01 Å, which gained 0.01 eV, and the defect's structures were given the same moves beforehand. The valence-band top is the perfect cell's highest level, moved by r²SCAN's step from its k-point to the true top. The gap of 4.83 eV is HSE06's by our DFT code on r²SCAN's structure, less the 0.02 eV by which relaxing narrowed it at the cell's k-point.", "With r²SCAN, VASP also relaxed the states that are stable or nearly so in a larger supercell, of 160 atoms whose images lie 12.5 Å apart, and corrected them likewise. That changed their energies by −0.16 eV at +4, −0.14 eV at +3, −0.10 eV at +2, −0.12 eV at +1, +0.05 eV at 0, −0.01 eV at −1 and −0.06 eV at −2. HSE06 wasn't run in that cell, and its energies at those charges are given the same changes.", "As the Fermi level rises through the gap, the defect's charge goes from +3 to +2, then +1, then 0, then −1, then −2. (+3/+2) lies 0.02 eV above the valence-band top and 4.81 eV below the conduction-band bottom. (+2/+1) lies 0.37 eV above the valence-band top and 4.46 eV below the conduction-band bottom. (+1/0) lies 0.76 eV above the valence-band top and 4.07 eV below the conduction-band bottom. (0/−1) lies 0.97 eV above the valence-band top and 3.86 eV below the conduction-band bottom. (−1/−2) lies 1.69 eV above the valence-band top and 3.14 eV below the conduction-band bottom.", "Counting from the valence-band top, the study from r²SCAN's energies, in HSE06's gap of 4.85 eV on r²SCAN's structure, has (+3/+2) at 0.09 eV; (+2/0) at 0.32 eV; (0/−1) at 1.32 eV; (−1/−2) at 2.02 eV. Not all of that study's levels are settled.", "At a charge of −2, it has 4 N at 1.96 Å, where Si had 4 N at 1.74 Å. At a charge of −1, with one unpaired electron and 46% of the atoms' spin on one N, it has 4 N at 1.93 to 2.07 Å, where Si had 4 N at 1.74 Å. At a charge of 0, with two unpaired electrons and 57% of the atoms' spin on three N, it has 4 N at 1.90 to 2.03 Å, where Si had 4 N at 1.74 Å. At a charge of +1, with one unpaired electron and 76% of the atoms' spin on two N, it has 4 N at 1.84 to 2.07 Å, where Si had 4 N at 1.74 Å, and lies 0.4 Å off the site, and 2 N atoms have moved 0.8 to 0.9 Å off their sites, and two N have formed a bond of 1.41 Å. At a charge of +2, it has 4 N at 1.81 to 2.21 Å, where Si had 4 N at 1.74 Å, and lies 0.5 Å off the site, and 2 N atoms have moved 1.0 Å off their sites, and two N have formed a bond of 1.28 Å.", "At a charge of +4 it can rearrange, but the best such structure that was found misses being stable by 0.42 eV where it comes nearest: it has 3 N at 1.79 to 2.09 Å, where Si had 4 N at 1.74 Å (of which 1 N is now 2.62 Å away), and lies 0.8 Å off the site, and one N atom has moved 1.5 Å off its site, and two N have formed a bond of 1.12 Å.", "The defect's own relaxation in HSE06 gained 0.28 eV at +4, 0.10 eV at +3, 0.13 eV at +2, 0.02 eV at +1, 0.04 eV at 0, 0.04 eV at −1 and 0.00 eV at −2.", "At a charge of −1 the defect can capture an electron from the conduction-band bottom, which frees 3.14 eV. The atoms then move, by 1.2 amu^½ Å in mass-weighted distance, and give 0.56 eV to phonons, so the emission peaks at 2.58 eV. Of that relaxation, 0.22 eV is the correction for the cell's size, mostly for the ions' polarisation beyond it. The motion and its forces are only those within the cell. By the forces that set off that motion, the phonons' mean energy is 75 meV, and so the Huang–Rhys factor is 7.5. That makes the band 0.48 eV wide at half its height in the cold, and 0.51 eV at 300 K. The two states' parabolas cross 3.0 eV up, which is the classical barrier to capture without light. Any error in HSE06's gap passes into these energies. Stiff modes rule the phonons' mean energy, so the Huang–Rhys factor is a lower bound. In our one test, HSE06 put the emission of C in GaN 0.6 eV too low.", "That near the valence-band top, and at so high a charge, (+3/+2) may not lie in the gap at all, given the error of the correction for the cell's size.", "The charge 0 is stable by only 0.10 eV, which is within this method's error, so it may not be stable at all. HSE06 often makes so wide a gap too narrow, by a few tenths of an eV or, in the widest, by over 2 eV, so levels may lie further from one edge or both than is given, and one just inside the true gap may be missed."]}, "run_times": {"this_property": ["Our DFT code, r²SCAN single point (16 atoms, 72 k-points): 8 s on 4 vCPUs (Intel Xeon 6975P-C).", "Our DFT code, HSE06 single point with band energies (16 atoms, 36 k-points, bands at 8 k-points): 66 s on 16 vCPUs (AMD EPYC).", "Our DFT code, r²SCAN single point with band energies (16 atoms, 108 k-points, bands at 4 k-points): 10 s on 4 vCPUs (AMD EPYC).", "Our DFT code, r²SCAN DFPT Γ-point phonons, permittivity and Born charges with their ground state (16 atoms, 72 k-points, further k-points of its own for the field's response): 4 s on one H100 GPU.", "pydefect, finite-size charge corrections, 68 runs: 2 to 3 s each on 4 vCPUs, summing to 2.6 min.", "Its runs, timed or not, include those on the perfect crystal, and the semilocal search for the defect's structures."]}}